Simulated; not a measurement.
{"defect": "interstitial O", "place": "0.2 Å into the monolayer MoS₂ from interface 2, monolayer MoS₂ over amorphous HfO₂", "stack": "amorphous HfO₂ on monolayer MoS₂", "series": ["interstitial O in a stack of amorphous HfO₂ on monolayer MoS₂, by its depth at interface 2, monolayer MoS₂ over amorphous HfO₂"], "model": "The clean cell has 198 atoms and is 12.7 × 11.0 Å in the plane. It repeats 6 Å of monolayer MoS₂ and 13 Å of amorphous HfO₂, with no vacuum. The periodic stack alternates unstrained monolayer MoS₂ with amorphous HfO₂, whose outermost O atoms are 11 Å apart, across van der Waals gaps. One S atom has a weak bond of 2.9 Å to an exposed Hf. The oxide's faces have 2.9 hydroxyl groups per nm². The oxide was melted and quenched alone, between flat walls, on the learned potential NEP89, and then annealed on the learned potential PET-MAD, while a restraint kept the film from polarising along the normal. This one was chosen from 8 that r²SCAN+rVV10 relaxed, by their energies, gaps, built-in fields and odd coordinations. r²SCAN+rVV10 aged it by keeping whichever of 252 local disturbances lowered it without ordering the glass further, and relaxed its atoms and its period. It is one model of many possible local structures.", "method": "Plane-wave PAW DFT in our DFT code, with waves that fade out about a cutoff of 510 eV and end at 561, the one k-point (¼, ¼, ¼) and 0.01 eV of Gaussian smearing. The meta-GGA r²SCAN and the screened hybrid HSE06 each relaxed all the atoms, at a fixed lattice. In this stack r²SCAN has rVV10 and HSE06 has D3(BJ), and the others have no dispersion. In the model that corrects for periodic images, the sheet has its bulk crystal's permittivities over one layer's spacing, and a further 0.6 Å of vacuum, with smoothed edges, parts it from the insulator on each side. That width was fitted to the far atoms' potentials in 58 charged states of such stacks with glasses, and in five with h-BN. The learned potential PET-MAD, which knows no charge, relaxed 74 starts near this site and proposed 30 forms. Rough neutral single points, and then the relaxed states' orbitals, suggested which charges could be stable with the Fermi level between about -0.3 and 2.4 eV on HSE06's scale below. No charge past ±4 was tried, nor past ±2 in a cell that differs from the clean one only by an O atom or an added H. r²SCAN relaxed the likeliest forms, and some that were built by rule, with the charge +2, +1, 0, −1 or −2. In each charge that it held, it also relaxed any new form among the lowest two that another learned potential found from those forms and 32 or more distortions. That search had two rounds, whose starts and forms are counted together, repeats included. The second had more and other distortions, and handed up to twice as many forms to r²SCAN. HSE06 relaxed the lowest of them and further starts, with the charge +1, 0, −1 or −2. Each charge's lowest state was then solved again, in every functional, with a free spin and a search for lower electronic states. A charge counts only if it stays at the defect. Its periodic images are removed by this study's own solution of Komsa and Pasquarello's model, with a Gaussian charge and a fitted dipole between layers of calculated permittivity, lined up at the far atoms. As a check, HSE06 relaxed each state again in a cell of twice the area, without that search. A layer's band edges are calculated apart, in the same functional on a k-mesh, and lined up by the potential at its inner atoms. They are the bulk material's, and lack a thin layer's confinement, though a monolayer's are those of the lone sheet. A crystal's have r²SCAN's shift from spin–orbit coupling, which nothing else has, and a glass's lie in the tails of its bands. No energy has vibrations or temperature.", "known_errors": "Against 10 measured levels of dangling bonds at Si and SiC under SiO₂, HSE06 was 0.58 eV off on average (28% of the gap). That failed our check, as it did no better between like cases than predicting no change. On Si its +1/0 levels were on average 0.31 eV too low (28%), and its 0/−1 levels 0.13 eV too high (12%). On SiC those of a C adatom over a second-layer C, which may not be the measured centre, were 2.01 eV too high (62%). Against 46 measured levels of main-group defects in bulk crystals, placed in the middle of such stacks' channels, HSE06 gave a value for 43, and was 0.13 eV off on average (7% of the gap). That missed our marks, but beat predicting no change between like cases. Against 24 measured levels of transition metals placed likewise, HSE06 was 0.18 eV off on average (13% of the gap). That passed our check. Against 9 measured levels in insulators, which are less surely assigned, HSE06 gave a value for 7, and was 0.54 eV off on average (8% of the insulator's calculated gap), mostly too low. That missed our marks, but beat predicting no change between like cases. Against 36 measured valence offsets at insulators, HSE06 was 0.73 eV off on average (36% of their size), mostly too low. That missed our marks, but beat predicting no change between like cases. HSE06's isotropic hyperfine couplings were a median of 22% from 9 measured ones. That missed our marks, but beat predicting no change between like cases. A 4×4 k-mesh moved r²SCAN's formation energies of seven defects by up to 0.03 eV (about 1%) in a stack on Si that is 12 Å wide, and a Si vacancy's by 0.18 eV (about 5%) in one of 11 Å. The search for forms had one round unless the method says two, and it can miss a lower one, above all in a glass. After one round, a harder search put some charge over 0.1 eV lower in r²SCAN in 18 of 70 random defects, by 0.55 eV on average (19% of those formation energies) and up to 1.3. After two, a third round did so in 8 of 50 others, by 0.47 eV on average (23% of those formation energies) and up to 1.0. A state with fewer than two unpaired electrons had our DFT code's light search for lower electronic states, and its standard one lowered none of 180 such states. In 139 defects, VASP's r²SCAN levels on the same structures differed by 0.02 eV on average (0.8% of the first layer's HSE06 gap).", "notes": ["In HSE06's charge −2 one of the stack's own H atoms has left its bond (O97–H198), which makes another defect. Its energy and levels include that reaction.", "In charge −2 it lies 1.6 Å into the amorphous HfO₂ from interface 2, monolayer MoS₂ over amorphous HfO₂."], "conventions": "Edges, levels and orbitals count from each functional's own valence edge of monolayer MoS₂, where that layer comes nearest to the defect. A formation energy has the Fermi level there, and exchanges atoms with O₂ molecules. Atoms keep their numbers in the clean stack. The near atoms' places count from the defect's centre, with z across the layers. Each is at its periodic image nearest that, so a bond may cross the cell's edge. An IAO charge is an atom's charge in our DFT code's intrinsic atomic orbitals. A distortion leaves out any shift of the whole sheet against the film.", "band_edges_eV": {"HSE06": {"monolayer MoS₂": {"valence": 0.0, "conduction": 2.12}, "amorphous HfO₂": {"valence": -0.91, "conduction": 4.64}}, "HISS": {"monolayer MoS₂": {"valence": 0.0, "conduction": 2.14}, "amorphous HfO₂": {"valence": -1.33, "conduction": 5.02}}, "TASK": {"monolayer MoS₂": {"valence": 0.0, "conduction": 1.76}, "amorphous HfO₂": {"valence": -0.42, "conduction": 4.9}}, "r²SCAN": {"monolayer MoS₂": {"valence": 0.0, "conduction": 1.73}, "amorphous HfO₂": {"valence": -0.51, "conduction": 3.91}}}, "lowest held charges as the Fermi level rises through the gap of monolayer MoS₂": {"HSE06": ["0", "−2"], "HISS": ["0", "−2"], "TASK": ["0"], "r²SCAN": ["0", "−2"]}, "charge_transition_levels": [{"charges": "0/−1", "eV": {"HSE06": 2.11, "TASK": 2.1, "r²SCAN": 1.82}, "against monolayer MoS₂": {"in the gap": ["HSE06"], "over the conduction edge": ["TASK", "r²SCAN"]}, "in_HSE06": {"both_charges_can_be_the_lowest": false, "mass_weighted_distortion_angstrom_root_u": 3.1, "from the edges of monolayer MoS₂, eV": {"over_valence": 2.11, "under_conduction": 0.01}, "from the edges of amorphous HfO₂, eV": {"over_valence": 3.02, "under_conduction": 2.53}, "at the fixed atoms of charge −1": {"vertical_level_eV": 1.73, "relaxation_energy_eV": 0.38}, "eV in a cell of twice the area": 2.15}}, {"charges": "0/−2", "eV": {"HSE06": 1.93, "HISS": 2.05, "TASK": 1.96, "r²SCAN": 1.45}, "against monolayer MoS₂": {"in the gap": ["HSE06", "HISS", "r²SCAN"], "over the conduction edge": ["TASK"]}, "in_HSE06": {"both_charges_can_be_the_lowest": true, "mass_weighted_distortion_angstrom_root_u": 19.5, "note": "The two charges differ in their bonds, so the distortion and any relaxation energy include that rebonding, which may have a barrier.", "from the edges of monolayer MoS₂, eV": {"over_valence": 1.93, "under_conduction": 0.19}, "from the edges of amorphous HfO₂, eV": {"over_valence": 2.84, "under_conduction": 2.71}, "eV in a cell of twice the area": 1.95}}, {"charges": "−1/−2", "eV": {"HSE06": 1.75, "TASK": 1.81, "r²SCAN": 1.09}, "against monolayer MoS₂": {"in the gap": ["HSE06", "r²SCAN"], "over the conduction edge": ["TASK"]}, "in_HSE06": {"both_charges_can_be_the_lowest": false, "mass_weighted_distortion_angstrom_root_u": 20.3, "note": "The two charges differ in their bonds, so the distortion and any relaxation energy include that rebonding, which may have a barrier.", "from the edges of monolayer MoS₂, eV": {"over_valence": 1.75, "under_conduction": 0.37}, "from the edges of amorphous HfO₂, eV": {"over_valence": 2.66, "under_conduction": 2.89}, "eV in a cell of twice the area": 1.75}}], "U = E(q+1) + E(q−1) − 2E(q), in eV, by q": {"−1": {"HSE06": -0.36, "TASK": -0.29, "r²SCAN": -0.73}}, "charge_states": [{"charge": "0", "formation_energy_eV": {"HSE06": -0.7, "HISS": -0.51, "r²SCAN": -0.84}, "in_HSE06": {"net_spin_moment_mu_B": 0, "atoms": [{"atom": "O199", "bonds_angstrom": {"S5": 1.474, "Hf90": 2.739}, "bond_angles_degrees": [153.1], "iao_charge": -0.84}], "new_bonds_angstrom": {"S5–O199": 1.47, "Hf90–O199": 2.74}, "largest_move_of_a_host_atom_angstrom": {"within 5 Å": 0.3, "beyond": 0.27}, "included_correction_for_periodic_images_eV": -0.01, "near_atoms_angstrom": {"O199": [0.0, 0.0, 0.0], "S5": [-0.03, -0.04, 1.47], "Hf90": [1.22, -0.36, -2.43], "O165": [-0.84, -0.28, -2.67], "O149": [0.55, -2.17, -1.8], "O140": [1.69, 1.6, -1.98], "H198": [-3.09, 0.54, -1.18], "S14": [1.53, 2.69, 1.36], "S11": [3.1, -0.05, 1.4], "S44": [-1.65, 2.68, 1.32], "Mo12": [-0.07, 1.82, 2.91], "S3": [1.52, -2.79, 1.36], "Mo9": [1.55, -0.99, 2.94], "Mo41": [-1.68, -0.98, 2.9], "S31": [-1.65, -2.79, 1.35], "S34": [-3.24, -0.07, 1.35], "O158": [3.28, -0.34, -1.73]}}, "change of HSE06's formation energy in a cell of twice the area, eV": 0.01, "higher_forms_without_the_electronic_search": {"r²SCAN": [{"eV_higher": 0.32, "net_spin_moment_mu_B": 0, "new_bonds_angstrom": {"S3–O199": 1.48}}, {"eV_higher": 0.56, "net_spin_moment_mu_B": 0, "new_bonds_angstrom": {"S31–O199": 1.48, "Hf68–O199": 2.56}}, {"eV_higher": 1.32, "net_spin_moment_mu_B": 0, "new_bonds_angstrom": {"Hf57–O149": 2.36, "Hf90–O199": 2.11, "O149–O199": 1.47}, "broken_bonds_angstrom": {"Hf68–O149": 4.29, "Hf90–O149": 2.98}}, {"eV_higher": 1.39, "net_spin_moment_mu_B": 0, "new_bonds_angstrom": {"Hf68–O199": 2.06, "O165–O199": 1.47}}, {"eV_higher": 1.63, "net_spin_moment_mu_B": 0, "new_bonds_angstrom": {"S5–O199": 1.56, "Mo9–O199": 2.17}, "broken_bonds_angstrom": {"S5–Mo9": 3.03}}, {"eV_higher": 1.67, "net_spin_moment_mu_B": 0, "new_bonds_angstrom": {"S5–O199": 1.56, "Mo12–O199": 2.15}, "broken_bonds_angstrom": {"S5–Mo12": 3.02}}, {"eV_higher": 2.01, "net_spin_moment_mu_B": 2, "new_bonds_angstrom": {"Hf62–O103": 2.8, "Hf62–O199": 2.12, "Hf68–O199": 2.06, "H198–O199": 1.0}, "broken_bonds_angstrom": {"Hf68–O125": 3.27, "O97–H198": 1.7}}]}}, {"charge": "−1", "formation_energy_eV": {"HSE06": 1.4, "r²SCAN": 0.98}, "in_HSE06": {"net_spin_moment_mu_B": 1, "atoms": [{"atom": "O199", "bonds_angstrom": {"S5": 1.49, "Hf90": 2.418}, "bond_angles_degrees": [161.3], "iao_charge": -0.84}, {"atom": "Mo41", "bonds_angstrom": {"S5": 2.338, "S4": 2.385, "S34": 2.41, "S31": 2.415, "S33": 2.416, "S30": 2.432}, "iao_charge": 0.34, "iao_charge_in_the_clean_stack": 0.41}], "new_bonds_angstrom": {"S5–O199": 1.49, "Hf90–O199": 2.42}, "largest_move_of_a_host_atom_angstrom": {"within 5 Å": 0.44, "beyond": 0.34}, "hirshfeld_spins": {"Mo41": 0.44, "Mo29": 0.25}, "hyperfine_couplings_MHz": [{"atom": "S5", "isotope": "S-33", "isotropic": 73.3, "principal_values": [71.2, 74.1, 74.6]}, {"atom": "Mo41", "isotope": "Mo-95", "isotropic": 17.0, "principal_values": [-12.2, 25.8, 37.5]}, {"atom": "Mo29", "isotope": "Mo-95", "isotropic": 11.3, "principal_values": [-3.1, 10.9, 26.0]}, {"atom": "O199", "isotope": "O-17", "isotropic": -13.1, "principal_values": [-21.7, -9.3, -8.2]}], "localised_orbitals": [{"eV": 1.71, "spin": "up", "filling": 1.0, "share_on_the_near_atoms": 0.43, "largest_shares": {"Mo41": 0.24, "Mo29": 0.17, "Mo32": 0.09, "S31": 0.04}}], "included_correction_for_periodic_images_eV": 0.03, "near_atoms_angstrom": {"O199": [0.32, 0.06, -0.09], "S5": [0.13, -0.05, 1.38], "Hf90": [1.16, -0.32, -2.33], "O165": [-0.89, -0.25, -2.63], "O149": [0.48, -2.16, -1.77], "O140": [1.67, 1.66, -1.99], "S44": [-1.55, 2.64, 1.31], "Mo41": [-1.47, -0.93, 2.85], "Mo12": [0.05, 1.77, 2.89], "H198": [-3.16, 0.61, -1.08], "S14": [1.64, 2.67, 1.36], "S34": [-3.16, -0.12, 1.34], "Mo9": [1.64, -1.0, 2.94], "S11": [3.21, -0.07, 1.41], "S31": [-1.59, -2.82, 1.35], "S3": [1.61, -2.82, 1.37], "O158": [3.25, -0.29, -1.72], "S4": [0.05, -0.04, 4.46], "S33": [-3.14, -0.1, 4.38], "S30": [-1.63, -2.81, 4.38]}}, "change of HSE06's formation energy in a cell of twice the area, eV": 0.05, "higher_forms_without_the_electronic_search": {"r²SCAN": [{"eV_higher": 0.48, "net_spin_moment_mu_B": 1, "new_bonds_angstrom": {"S31–O199": 1.52, "Hf68–O199": 2.36}}, {"eV_higher": 0.53, "net_spin_moment_mu_B": 1, "new_bonds_angstrom": {"Hf50–O115": 2.37, "Hf58–O159": 2.52, "Hf62–O103": 2.81, "Hf62–O199": 2.16, "Hf68–O199": 2.06, "Hf72–O114": 2.31, "H198–O199": 1.0}, "broken_bonds_angstrom": {"Hf68–O125": 3.34, "O97–H198": 1.71}}, {"eV_higher": 0.72, "net_spin_moment_mu_B": 1, "new_bonds_angstrom": {"Hf68–O199": 2.03, "Hf80–O147": 2.51}}, {"eV_higher": 0.81, "net_spin_moment_mu_B": 1, "new_bonds_angstrom": {"Hf68–O199": 2.12, "H198–O199": 1.05}, "broken_bonds_angstrom": {"O97–H198": 1.46}}]}}, {"charge": "−2", "formation_energy_eV": {"HSE06": 3.16, "HISS": 3.59, "r²SCAN": 2.07}, "in_HSE06": {"net_spin_moment_mu_B": 0, "atoms": [{"atom": "O199", "bonds_angstrom": {"H198": 0.989, "Hf68": 2.039, "Hf62": 2.179}, "bond_angles_degrees": [110.6, 115.6, 121.6], "iao_charge": -0.75}, {"atom": "Hf68", "bonds_angstrom": {"O165": 2.02, "O199": 2.039, "O184": 2.091, "O146": 2.125, "O103": 2.141, "O149": 2.239, "O177": 2.41}, "iao_charge": 1.51, "iao_charge_in_the_clean_stack": 1.52}, {"atom": "O125", "bonds_angstrom": {"Hf82": 1.977, "Hf62": 2.071}, "bond_angles_degrees": [108.1], "iao_charge": -0.83, "iao_charge_in_the_clean_stack": -0.83}, {"atom": "O97", "bonds_angstrom": {"Hf81": 2.032, "Hf78": 2.044}, "bond_angles_degrees": [115.3], "iao_charge": -0.83, "iao_charge_in_the_clean_stack": -0.79}, {"atom": "H198", "bonds_angstrom": {"O199": 0.989}, "iao_charge": 0.38, "iao_charge_in_the_clean_stack": 0.39}], "new_bonds_angstrom": {"Hf50–O115": 2.35, "Hf62–O103": 2.74, "Hf62–O199": 2.18, "Hf68–O199": 2.04, "Hf72–O114": 2.33, "H198–O199": 0.99}, "broken_bonds_angstrom": {"Hf68–O125": 3.2, "O97–H198": 1.72}, "largest_move_of_a_host_atom_angstrom": {"within 5 Å": 1.3, "beyond": 0.46}, "included_correction_for_periodic_images_eV": 0.17, "near_atoms_angstrom": {"S5": [-0.38, -0.27, 1.34], "O165": [-0.54, -0.21, -2.67], "O149": [0.85, -2.03, -1.75], "Hf90": [1.52, -0.27, -2.52], "S14": [1.2, 2.49, 1.32], "S11": [2.78, -0.28, 1.35], "O140": [1.79, 1.66, -1.93], "Mo12": [-0.38, 1.57, 2.86], "Mo9": [1.2, -1.19, 2.89], "S44": [-1.97, 2.48, 1.32], "S3": [1.2, -3.02, 1.35], "H198": [-3.02, -0.55, -1.74], "Hf68": [-1.17, -2.13, -2.71], "Mo41": [-1.97, -1.17, 2.89], "O199": [-2.9, -1.53, -1.82], "S34": [-3.56, -0.27, 1.34], "S31": [-1.97, -3.0, 1.36], "O158": [3.51, -0.25, -1.73], "O97": [-3.42, 1.13, -1.72], "Hf81": [-2.52, 2.71, -2.62], "O146": [-0.46, -4.08, -2.24], "O184": [-0.02, -2.49, -4.42], "O177": [-2.24, -0.92, -4.5], "O125": [-3.29, -4.0, -1.21], "O103": [-2.33, -3.57, -3.8], "Hf78": [-5.3, 0.68, -2.41], "Hf62": [-4.55, -2.84, -2.37], "Hf82": [-2.24, -5.16, -2.42]}}, "change of HSE06's formation energy in a cell of twice the area, eV": 0.05, "higher_forms_without_the_electronic_search": {"r²SCAN": [{"eV_higher": 0.59, "net_spin_moment_mu_B": 0, "new_bonds_angstrom": {"Hf68–O199": 1.99, "H198–O199": 0.97}, "broken_bonds_angstrom": {"O97–H198": 1.92}}, {"eV_higher": 0.73, "net_spin_moment_mu_B": 0, "new_bonds_angstrom": {"S5–O199": 1.54, "Hf90–O199": 2.21}}, {"eV_higher": 1.12, "net_spin_moment_mu_B": 0, "new_bonds_angstrom": {"S31–O199": 1.56, "Hf68–O199": 2.22}}]}}], "to_add_to_HSE06's_formation_energies_eV": {"with O from amorphous HfO₂ that is in equilibrium with the element Hf": 5.25}, "charges_tried_and_not_held": {"HSE06": {"+1": "a hole lay in the stack's own filled states, wholly or in part"}, "HISS": {"−1": "the charge or a change of bonds went elsewhere in the stack"}}, "agreement_of_the_functionals": {"values_of_U_of_one_sign": "1 of 1", "formation_energies_of_one_sign": "3 of 3"}, "run_times": ["r²SCAN relaxation in our DFT code, 28 runs (198 to 199 atoms): 98 to 685 s each on 16 vCPUs (AMD EPYC, AMD EPYC 9755, Intel Xeon, Intel Xeon 6975P-C).", "search of the defect's forms with the learned potential PET-MAD, 2 runs (199 atoms): 261 to 278 s each on 16 vCPUs (AMD EPYC, Intel Xeon).", "r²SCAN single point with a search for lower states in our DFT code, 4 runs (198 to 199 atoms): 454 to 712 s each on 16 vCPUs (AMD EPYC, Intel Xeon).", "r²SCAN rough single points on the proposed forms in our DFT code, 8 runs (199 atoms): 85 to 332 s each on 16 vCPUs (AMD EPYC, Intel Xeon).", "relaxations with a learned potential, and not DFT, 6 runs (199 atoms): 7 to 22 s each on one shared H100.", "HSE06 relaxation in our DFT code, 4 runs (198 to 199 atoms): 648 to 2,003 s each on 16 vCPUs (AMD EPYC, Intel Xeon).", "HSE06 single point with a search for lower states in our DFT code (198 atoms): 58 s on one H200.", "HSE06 relaxation in our DFT code, 4 runs (199 to 397 atoms): 44 to 206 s each on one H100.", "HSE06 single point with a search for lower states in our DFT code, 4 runs (199 atoms): 57 to 76 s each on one H100.", "HISS single point with a search for lower states in our DFT code, 4 runs (198 to 199 atoms): 85 to 123 s each on one H100.", "TASK single point with a search for lower states in our DFT code, 3 runs (199 atoms): 26 to 28 s each on one H100.", "TASK single point with a search for lower states in our DFT code (198 atoms): 451 s on 16 vCPUs (AMD EPYC).", "r²SCAN relaxation in our DFT code (198 atoms): 18 s on one H100.", "HSE06 relaxation in our DFT code (396 atoms): 50 s on one H200."]}